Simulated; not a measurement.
{"formula": "C15H20N2O2", "space_group": "C2", "property": "electric field gradients and quadrupole couplings", "method": {"name": "r²SCAN+rVV10", "program": "dft", "known_error": "In our tests on 74 crystals, 83 quadrupole couplings of various elements lay typically 10% from the measured ones, and within 25% four times in five, though small ones can be far off."}, "notes": ["The gradients are for atoms at rest. Vzz is the tensor's principal value of largest size. A coupling is the size of eQVzz/h, for the isotope's tabulated quadrupole moment Q (Stone, IAEA, INDC(NDS)-0833, 2021). A site's number counts its element's sites in the structure's order.", "Our tests had no ²H, and no ¹⁴N in a molecule. Where water or a CH₃, NH₃ or NH₄ group turns, a measured coupling is an average, and can be far smaller.", "The remaining notes are on the crystal's structure and ground state.", "In a crystal of molecules, the gap in r²SCAN+rVV10 was typically 35 to 45% narrower than by G₀W₀ in our tests."], "caution": "Some of these results are doubtful; see the notes after them.", "structure": {"cell": {"a": 14.192, "b": 11.863, "c": 8.654, "beta": 113.62}, "sites": [["C", "4c", 0.0851, 0, 0.2336], ["C", "4c", 0.0937, 0.7966, 0.3305], ["C", "4c", 0.1172, 0.2909, 0.4627], ["C", "4c", 0.1504, 0.308, 0.057], ["C", "4c", 0.146, 0.8935, 0.2859], ["C", "4c", 0.1707, 0.2785, 0.3461], ["C", "4c", 0.1668, 0.6993, 0.4271], ["C", "4c", 0.1738, 0.0469, 0.7928], ["C", "4c", 0.1943, 0.2789, 0.6475], ["C", "4c", 0.1922, 0.7329, 0.7341], ["C", "4c", 0.2308, 0.7376, 0.6076], ["C", "4c", 0.2406, 0.6773, 0.343], ["C", "4c", 0.2582, 0.3841, 0.7046], ["C", "4c", 0.2486, 0.7663, 0.8971], ["C", "4c", 0.251, 0.577, 0.2815], ["H", "4c", 0.0074, 0.9836, 0.1394], ["H", "4c", 0.0341, 0.7617, 0.215], ["H", "4c", 0.0396, 0.3338, 0.1497], ["H", "4c", 0.0497, 0.5882, 0.3149], ["H", "4c", 0.0571, 0.2262, 0.4318], ["H", "4c", 0.0826, 0.4907, 0.905], ["H", "4c", 0.0529, 0.8269, 0.4071], ["H", "4c", 0.0958, 0.5954, 1.0163], ["H", "4c", 0.0791, 0.3732, 0.4417], ["H", "4c", 0.0783, 0.6051, 0.5163], ["H", "4c", 0.0763, 0.0384, 0.3423], ["H", "4c", 0.1152, 0.7016, 0.7059], ["H", "4c", 0.1224, 0.061, 0.1822], ["H", "4c", 0.1257, 0.1175, 0.7971], ["H", "4c", 0.1233, 0.979, 0.7195], ["H", "4c", 0.1502, 0.2687, 0.7247], ["H", "4c", 0.2031, 0.5089, 0.2936], ["H", "4c", 0.2212, 0.4561, 0.7348], ["H", "4c", 0.2174, 0.7626, 0.9924], ["H", "4c", 0.2128, 0.0143, 0.9214], ["O", "4c", 0.0726, 0.5726, 0.8997], ["O", "4c", 0.0917, 0.3433, 0.9119], ["N", "4c", 0.1092, 0.5976, 0.4297], ["N", "4c", 0.1159, 0.3102, 0.1841]], "relaxed_in": "r²SCAN+rVV10", "starting_structure": "a measured one from the Crystallography Open Database"}, "values": {"sites": {"C1": {"Vzz_1e21_V_per_m2": 0.43, "asymmetry": 0.84}, "C2": {"Vzz_1e21_V_per_m2": 0.44, "asymmetry": 0.71}, "C3": {"Vzz_1e21_V_per_m2": 0.78, "asymmetry": 0.88}, "C4": {"Vzz_1e21_V_per_m2": -2.8, "asymmetry": 0.85}, "C5": {"Vzz_1e21_V_per_m2": 2.47, "asymmetry": 0.75}, "C6": {"Vzz_1e21_V_per_m2": -3.05, "asymmetry": 0.66}, "C7": {"Vzz_1e21_V_per_m2": 1.44, "asymmetry": 0.66}, "C8": {"Vzz_1e21_V_per_m2": 0.48, "asymmetry": 0.79}, "C9": {"Vzz_1e21_V_per_m2": -1.12, "asymmetry": 0.74}, "C10": {"Vzz_1e21_V_per_m2": 3.82, "asymmetry": 0.09}, "C11": {"Vzz_1e21_V_per_m2": 1.5, "asymmetry": 0.36}, "C12": {"Vzz_1e21_V_per_m2": 2.4, "asymmetry": 0.57}, "C13": {"Vzz_1e21_V_per_m2": 2.0, "asymmetry": 0.75}, "C14": {"Vzz_1e21_V_per_m2": 1.92, "asymmetry": 0.41}, "C15": {"Vzz_1e21_V_per_m2": 2.5, "asymmetry": 0.49}, "H1": {"Vzz_1e21_V_per_m2": 2.77, "asymmetry": 0.02, "isotope": "2H", "quadrupole_coupling_size_MHz": 0.192, "highest_NQR_line_MHz": 0.145}, "H2": {"Vzz_1e21_V_per_m2": 2.65, "asymmetry": 0.03, "isotope": "2H", "quadrupole_coupling_size_MHz": 0.183, "highest_NQR_line_MHz": 0.139}, "H3": {"Vzz_1e21_V_per_m2": 2.39, "asymmetry": 0.21, "isotope": "2H", "quadrupole_coupling_size_MHz": 0.165, "highest_NQR_line_MHz": 0.133}, "H4": {"Vzz_1e21_V_per_m2": 3.27, "asymmetry": 0.17, "isotope": "2H", "quadrupole_coupling_size_MHz": 0.226, "highest_NQR_line_MHz": 0.179}, "H5": {"Vzz_1e21_V_per_m2": 2.71, "asymmetry": 0.03, "isotope": "2H", "quadrupole_coupling_size_MHz": 0.187, "highest_NQR_line_MHz": 0.142}, "H6": {"Vzz_1e21_V_per_m2": 3.46, "asymmetry": 0.15, "isotope": "2H", "quadrupole_coupling_size_MHz": 0.239, "highest_NQR_line_MHz": 0.189}, "H7": {"Vzz_1e21_V_per_m2": 2.68, "asymmetry": 0.04, "isotope": "2H", "quadrupole_coupling_size_MHz": 0.186, "highest_NQR_line_MHz": 0.141}, "H8": {"Vzz_1e21_V_per_m2": 4.28, "asymmetry": 0.12, "isotope": "2H", "quadrupole_coupling_size_MHz": 0.296, "highest_NQR_line_MHz": 0.231}, "H9": {"Vzz_1e21_V_per_m2": 2.68, "asymmetry": 0.05, "isotope": "2H", "quadrupole_coupling_size_MHz": 0.185, "highest_NQR_line_MHz": 0.141}, "H10": {"Vzz_1e21_V_per_m2": 3.81, "asymmetry": 0.17, "isotope": "2H", "quadrupole_coupling_size_MHz": 0.263, "highest_NQR_line_MHz": 0.209}, "H11": {"Vzz_1e21_V_per_m2": 2.77, "asymmetry": 0.03, "isotope": "2H", "quadrupole_coupling_size_MHz": 0.191, "highest_NQR_line_MHz": 0.145}, "H12": {"Vzz_1e21_V_per_m2": 2.83, "asymmetry": 0.07, "isotope": "2H", "quadrupole_coupling_size_MHz": 0.195, "highest_NQR_line_MHz": 0.15}, "H13": {"Vzz_1e21_V_per_m2": 2.81, "asymmetry": 0.03, "isotope": "2H", "quadrupole_coupling_size_MHz": 0.194, "highest_NQR_line_MHz": 0.147}, "H14": {"Vzz_1e21_V_per_m2": 2.81, "asymmetry": 0.03, "isotope": "2H", "quadrupole_coupling_size_MHz": 0.194, "highest_NQR_line_MHz": 0.147}, "H15": {"Vzz_1e21_V_per_m2": 2.79, "asymmetry": 0.03, "isotope": "2H", "quadrupole_coupling_size_MHz": 0.193, "highest_NQR_line_MHz": 0.146}, "H16": {"Vzz_1e21_V_per_m2": 2.65, "asymmetry": 0.01, "isotope": "2H", "quadrupole_coupling_size_MHz": 0.183, "highest_NQR_line_MHz": 0.138}, "H17": {"Vzz_1e21_V_per_m2": 2.84, "asymmetry": 0.06, "isotope": "2H", "quadrupole_coupling_size_MHz": 0.196, "highest_NQR_line_MHz": 0.15}, "H18": {"Vzz_1e21_V_per_m2": 2.86, "asymmetry": 0.08, "isotope": "2H", "quadrupole_coupling_size_MHz": 0.198, "highest_NQR_line_MHz": 0.152}, "H19": {"Vzz_1e21_V_per_m2": 2.89, "asymmetry": 0.08, "isotope": "2H", "quadrupole_coupling_size_MHz": 0.2, "highest_NQR_line_MHz": 0.154}, "H20": {"Vzz_1e21_V_per_m2": 2.75, "asymmetry": 0.03, "isotope": "2H", "quadrupole_coupling_size_MHz": 0.19, "highest_NQR_line_MHz": 0.144}, "O1": {"Vzz_1e21_V_per_m2": -15.0, "asymmetry": 0.8, "isotope": "17O", "quadrupole_coupling_size_MHz": 9.27, "highest_NQR_line_MHz": 2.53}, "O2": {"Vzz_1e21_V_per_m2": -12.7, "asymmetry": 0.93, "isotope": "17O", "quadrupole_coupling_size_MHz": 7.84, "highest_NQR_line_MHz": 2.1}, "N1": {"Vzz_1e21_V_per_m2": -9.83, "asymmetry": 0.29, "Vzz_axis": "at 72° to the line to its nearest atom, an H", "isotope": "14N", "quadrupole_coupling_size_MHz": 4.86, "highest_NQR_line_MHz": 4.0}, "N2": {"Vzz_1e21_V_per_m2": -3.55, "asymmetry": 0.8, "Vzz_axis": "at 89° to the line to its nearest atom, an H", "isotope": "14N", "quadrupole_coupling_size_MHz": 1.76, "highest_NQR_line_MHz": 1.67}}}, "ground_state": {"method": "r²SCAN+rVV10", "program": "dft", "energy_above_hull_meV_per_atom": 146, "magnetic_order": "none"}, "notes_on_the_results": {"notes": ["By Löwdin's projections, N1's p orbital along the axis of Vzz holds 1.78 electrons, and the two across it 1.24 each on average; N2's p orbital along the axis of Vzz holds 1.48 electrons, and the two across it 1.26 each on average. These counts move charge from anions to cations, so they compare only between sites with like neighbours, and to about 0.03 electron. In our tests such counts followed large changes of a gradient, but not always those of about 10%.", "Where the asymmetry is near 1, Vzz's sign and axis say little.", "The remaining notes are on the crystal's structure and ground state.", "Its volume ends 6% smaller than in the measured structure from which it began. The calculation leaves out thermal and zero-point expansion."]}, "run_times": {"this_property": ["r²SCAN+rVV10 single point with electric field gradients (78 atoms, 75 k-points): 33 s on 16 vCPUs (AMD EPYC).", "r²SCAN+rVV10 single point (78 atoms, 75 k-points): 59 s on 16 vCPUs (AMD EPYC).", "Together these used 25 vCPU-minutes."]}}